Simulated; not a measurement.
{"formula": "Ti2GaN", "space_group": "P6_3/mmc", "property": "the bulk modulus, at the volume where the RPA's energy is least", "method": {"name": "the RPA on the bulk modulus, starting from the crystal as relaxed in r²SCAN", "program": "VASP 6.6.1; our DFT code", "by_quantity": ["bulk modulus: RPA"], "in_general": "Exact exchange plus correlation in the random-phase approximation (RPA), on r²SCAN's orbitals (usually PBEsol's with Na), at five volumes, without vibrations. The ground state's method gives the curve's shape. Against measurements listed by Goldzak et al. (2022) and Levämäki et al. (2014), it missed on average by 2% for seven simple insulators, 4% for ten nonmagnetic transition metals and 7% for five soft metals. r²SCAN missed by 3, 8 and 6%. VASP gives the exchange and correlation energies, or our DFT code for a soft metal, and the other repeats them only in a separate check. Our own scripts choose the cells, combine and extrapolate the runs, and fit the curve.", "caveats": ["The error is judged from the energies' scatter and their changes with the settings, and from the error of the volume, on which a modulus depends steeply. It leaves out the RPA's own error."]}, "notes": ["VASP calculated the energy by the RPA, with exact exchange, on r²SCAN's orbitals, at 10.56, 11.67, 12.89, 14.25 and 15.75 Å³ per atom. The cell's shape changes as it does under a slight pressure in r²SCAN. At each volume, r²SCAN relaxed the atoms.", "The exact exchange has a correction for the frozen outer core of Ga, from separate runs with and without those shells in the valence.", "The error is judged from the energies' scatter and their changes with the settings, and from the error of the volume, on which a modulus depends steeply. It leaves out the RPA's own error. The calculations went as far as 50 k-points, with reduced cutoffs on the finest mesh."], "structure": {"cell": {"a": 2.998, "c": 13.253}, "sites": [["Ti", "4f", "1/3", "2/3", 0.5869], ["Ga", "2c", "1/3", "2/3", 0.25], ["N", "2a", 0, 0, 0]], "relaxed_in": "r²SCAN", "starting_structure": "a calculated one from the Materials Project"}, "values": {"bulk_modulus_by_the_RPA_in_GPa": 171}, "notes_on_the_results": {"notes": ["Bulk modulus by the RPA: 171 ± 14 GPa, at zero pressure and without vibrations. That is at 12.93 Å³ per atom, where its energy is least.", "From the same cells r²SCAN gives 172 GPa, at its own 12.89 Å³ per atom. The two methods' own moduli differ by no more than the error, so this doesn't settle which is the larger.", "At those volumes the RPA's energy lies 336, 75, 0, 63 and 221 meV per atom above the lowest of them, and r²SCAN's figures are 324, 75, 0, 64 and 233.", "r²SCAN's curve is scaled and tilted to fit the RPA's energies, which scatter about it by 4.1 meV per atom. The symmetry is kept, so nothing here tests whether the crystal is stable."], "on_the_method": {"uncertainty_of_the_calculation": {"bulk modulus": "14 GPa"}}}, "run_times": {"this_calculation": ["Our DFT code, r²SCAN relaxation in a fixed cell, 3 runs (8 atoms, 1,156 k-points): from 6 s to 13 s (both of those: 3 steps) on 16 vCPUs (AMD EPYC), summing to 26 s.", "Our DFT code, r²SCAN relaxation in a fixed cell, 4 runs (8 atoms, 1,156 k-points): from 19 s (3 steps) to 44 s (4 steps) on 4 vCPUs, summing to 1.8 min."]}}